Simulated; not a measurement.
{"formula": "BaCaAgBi", "space_group": "F-43m", "property": "lattice thermal conductivity", "of": {"temperature_K": 600}, "method": {"name": "the phonons' Boltzmann equation with three-phonon, four-phonon and isotope scattering, and wave-like tunnelling between branches, on forces from r²SCAN+rVV10", "program": "The DFT code, phono3py 4.13 and FourPhonon 1.3, with our own scripts for the force constants", "known_error": "In our tests near 300 K, some in PBEsol, crystals that were too anharmonic for this method or had imaginary modes came out at 0.3 to 4 times the measured value."}, "notes": ["Ba and Ca are ordered here on sites with like surroundings, over which a real sample may mix them at random. The conductivity is the ordered model's. Scattering by disorder is left out, so the disordered alloy's may be several times lower, above all where it mixes unlike masses.", "Wavevectors q are in the reciprocal axes of the conventional cell.", "The vibrations are calculated without spin–orbit coupling, which can shift them with such heavy atoms.", "The remaining notes are on the crystal's structure and ground state.", "The ground state's two gaps alone don't show whether spin–orbit coupling has inverted the bands."], "caution": "Some of these results are doubtful; see the notes after them.", "structure": {"cell": {"a": 8.002}, "sites": [["Ba", "4a", 0, 0, 0], ["Ca", "4b", 0.5, 0.5, 0.5], ["Ag", "4c", 0.25, 0.25, 0.25], ["Bi", "4d", 0.75, 0.75, 0.75]], "relaxed_in": "r²SCAN+rVV10", "starting_structure": "a calculated one from the Alexandria database"}, "values": {"conductivity_W_per_m_K": null}, "ground_state": {"method": "r²SCAN+rVV10", "program": "dft", "energy_above_hull_meV_per_atom": 130, "magnetic_order": "none"}, "notes_on_the_results": {"notes": ["The conductivity isn't settled, since in displacements as large as thermal motion's at 600 K the cubic forces are 33.7% of the harmonic ones, and we trust force constants of the lattice at rest only up to 30%. The fitted force constants give no imaginary phonon.", "Its phonons' widths are on average 12.4% of their frequencies, where we trust this perturbation theory only up to 8%. Without four-phonon scattering, whose calculated rates are unsure once they are so high, the mean width would be 7.1%. The solution itself came to 0.36 W/(m K), as a mean over directions. That and the figures below may be far off, and count as no values. In our tests, crystals that were too anharmonic mostly came out at 0.4 to 0.9 times their measured conductivities, but CuI at 4 times. The force constants were fitted to the forces in 84 randomly displaced supercells, with Born charges found by perturbation theory with r²SCAN.", "The heat capacity is 1.29 MJ/(m³ K). In displacements as large as classical thermal motion's, the cubic forces are 34% of the harmonic ones. The strongest bonds set that figure, which says little of a loosely held atom. Over all the modes, most of which carry little heat, the phonons' widths are on average 12.4% of their frequencies, and would be 7.1% without four-phonon scattering. Four-phonon collisions make 31% of the scattering of those that carry the heat.", "Half of the heat is carried by phonons below 27 cm⁻¹, and nine tenths below 99, in a spectrum that reaches 156 and whose widest gap runs from 110 to 121. Half is carried by free paths of over 3.5 nm, in modes that hold 1.2% of the heat capacity. Half is carried by phonons that are faster than 1.4 km/s, and half by those that live longer than 2.5 ps. These medians follow whichever modes still carry the heat, so more scattering can raise them.", "By frequency, in steps of 20 cm⁻¹ from zero, the shares of the heat are 31, 34, 4, 8, 12, 2 and 5%, with 3% above 140. By branch, counted from the lowest at each wavevector, the first 6 carry 17, 27, 25, 0, 0 and 7%, and the other 6 together 24%.", "These are the 8 modes with the largest shares of the heat on this mesh of 3,375 wavevectors, each with its number of equivalent wavevectors, its frequency, speed and lifetime, and their joint share: branch 3 at q = (2/15, 0, 0), ×6, 18 cm⁻¹, 3.0 km/s, 17 ps, 6.0%; branch 1 at q = (1/15, 1/15, 1/15), ×8, 8 cm⁻¹, 1.7 km/s, 31 ps, 5.0%; branch 2 at q = (1/15, 1/15, 1/15), ×8, 8 cm⁻¹, 1.7 km/s, 31 ps, 5.0%; branch 3 at q = (1/5, 1/15, 1/15), ×24, 27 cm⁻¹, 2.6 km/s, 5.9 ps, 4.9%; branch 2 at q = (2/15, 2/15, 0), ×12, 14 cm⁻¹, 1.6 km/s, 25 ps, 4.4%; branch 3 at q = (1/15, 1/15, 1/15), ×8, 14 cm⁻¹, 2.8 km/s, 6.7 ps, 3.0%; branch 3 at q = (2/15, 2/15, 0), ×12, 23 cm⁻¹, 2.7 km/s, 5.5 ps, 2.6%; branch 2 at q = (1/5, 1/5, 1/15), ×24, 21 cm⁻¹, 1.4 km/s, 12 ps, 2.4%. The modes nearest Γ also stand for the longer waves that the mesh misses, so their shares, and those of the lowest frequencies, depend on the mesh. The four-phonon rates are sampled at random, so the lifetime and share of a mode that is scattered mostly that way can be far off.", "It would be 38% higher without four-phonon scattering, the same with one isotope of each element, and 1% lower by relaxation times, which treat every collision as resisting the flow. Tunnelling between modes gives 30% of it, or 0.11 W/(m K), which is left out of the shares of the heat above. Our own correction for the longest sound waves, which phono3py's mesh samples poorly, gives 8% of the conductivity. In grains of 100 nm, whose walls scatter every phonon, it is 0.32 W/(m K), or 89% as much. That includes 0.11 W/(m K) of tunnelling, which was calculated again with the walls' scattering added to the modes' widths. Of the heat in those grains, tunnelling aside, half is carried below 31 cm⁻¹ and nine tenths below 101, and the lowest three branches carry 65%. Tunnelling isn't calculated again for the mean values without four-phonon scattering and with one isotope of each element, but is held at 0.11 W/(m K).", "By the fitted force constants, the lowest optical mode at Γ is 55 cm⁻¹, with 75% of its kinetic energy on Ag and 23% on Bi; and the lowest mode of the waves that double the cell, at X, is 34 cm⁻¹, moving the atoms mostly across the wavevector, with 38% of its kinetic energy on Bi, 34% on Ag and 28% on Ba. Under 40 cm⁻¹ the fit can be off by tens of cm⁻¹, and can hide a weak instability. A mode can be low because its atoms are heavy, so these shares needn't show which atom is held most loosely.", "At 600 K its phonons are strongly damped. Heat then also shifts their frequencies, which is left out, and can change the value by a third or more.", "A separate calculation of its harmonic spectrum, by frozen waves, found no imaginary mode at its own wavevectors.", "The remaining notes are on the crystal's structure and ground state.", "In r²SCAN+rVV10, a gap as narrow as this crystal's is often half the real one, or less."]}, "run_times": {"this_property": ["Drawing of randomly displaced supercells: 1 s on 4 vCPUs (AMD EPYC).", "r²SCAN+rVV10 single point, 88 runs: from 8 s (20 atoms, 25 k-points) to 89 s (32 atoms, 48 k-points) on 16 vCPUs, summing to 43 min.", "r²SCAN DFPT permittivity and Born charges with their ground state (4 atoms, 7×7×7 k-mesh, 14×14×14 k-mesh for the density and further k-points of its own for the field's response): 2.3 min on 4 vCPUs (Intel Xeon).", "phono3py and FourPhonon, phonon Boltzmann transport with three-phonon scattering and randomly sampled four-phonon processes, after a fit of force constants to given forces (4 atoms, 3,375 three-phonon q-points): 95 s on 16 vCPUs (AMD EPYC).", "Together these used 12 vCPU-hours."]}}